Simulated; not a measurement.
{"formula": "LaMnAsO", "space_group": "P4/nmm", "property": "quasiparticle band gap", "method": {"name": "G₀W₀ from r²SCAN, without phonons or spin–orbit coupling, but for the values that name the coupling", "program": "VASP 6.6.1", "known_error": "In our tests on 16 magnetic insulators of 3d metals, G₀W₀ from r²SCAN missed the measured gap, mostly an optical one, by 0.35 eV on average and by 1.1 at worst, and was usually too narrow."}, "notes": ["VASP gives the quasiparticle levels, in the ground state's magnetic order, and our own scripts extrapolate them in k-points and basis and interpolate them between k-points.", "The remaining notes are on the crystal's structure and ground state.", "r²SCAN can choose the wrong magnetic order, or give one to a crystal that really has none."], "structure": {"origin_choice": 2, "cell": {"a": 4.118, "c": 9.075}, "sites": [["La", "2c", 0.25, 0.25, 0.3675], ["Mn", "2a", 0.75, 0.25, 0], ["As", "2c", 0.25, 0.25, 0.835], ["O", "2b", 0.75, 0.25, 0.5]], "relaxed_in": "r²SCAN", "starting_structure": "a calculated one from the Open Quantum Materials Database"}, "values": {"band_gap_eV": 1.53, "gap_type": "indirect", "valence_top_at": "Γ", "conduction_bottom_at": "M", "least_direct_gap_eV": 1.67, "least_direct_gap_at": "Z", "numerical_error_eV": 0.07, "band_gap_with_spin_orbit_eV": 1.39, "band_gap_in_r²SCAN_eV": 1.02, "quasiparticle_weight_at_valence_top": 0.73, "quasiparticle_weight_at_conduction_bottom": 0.7}, "measured": ["Measured: band gap 1.0 eV (approximate).", "Measured: band gap 1.1 eV (ZrCuSiAs type, approximate value).", "Measured: band gap 1.07 eV (tetragonal, ceramic, DC resistivity)."], "ground_state": {"method": "r²SCAN", "program": "our DFT code", "energy_above_hull_meV_per_atom": 0, "band_gap_eV": 1.02, "magnetic_order": "antiferromagnetic"}, "notes_on_the_results": {"notes": ["By their charge within the atoms' spheres, the states at the top are 40% Mn d and 17% As p, and those at the bottom 53% Mn d. In these runs r²SCAN's own gap is 1.02 eV. The electrons' permittivity ε∞, in the RPA on r²SCAN's orbitals, is 8.6 on the finest mesh, and 9.3 on the one before. The quasiparticles' weights Z are 0.73 at the top and 0.70 at the bottom.", "Convergence: meshes of 4, 16 and 32 k-points, with the screening and the empty bands cut off at 100 eV, put the two edge states 1.69 eV apart. Extrapolating the mesh changes that by +0.01 eV, and extrapolating the basis by −0.17 eV. These steps are numerical, and only their sum is G₀W₀'s gap. The basis's effect was found on a coarse mesh, with cutoffs of up to 360 eV, and carried to these states by a fit on their orbitals. The gap's numerical error is about ±0.07 eV, mostly from the basis.", "With spin–orbit coupling and the spins along c, the gap is 1.39 eV. The shifts are those of like states in self-consistent r²SCAN+U, at the edges' k-points and others near them in energy. That run has a U of 4 eV, starts from the collinear filling of the d orbitals, and tries no other."]}, "run_times": {"this_property": ["Our DFT code, r²SCAN single point with band energies (8 atoms, 256 k-points, bands at 4 k-points, spin-polarised): 26 s on 4 vCPUs (AMD EPYC)."]}}